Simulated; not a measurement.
{"formula": "Sc8NSe3S3", "space_group": "R-3m", "property": "optical response and colour of a metal", "method": {"name": "r²SCAN", "program": "dft", "known_error": "In our tests on 21 metals, its reflectance near 633 nm missed the measured one by 4 percentage points in the median, but by 19 to 28 in copper, TiN and AuAl₂, and in an earlier test by 38 in VN."}, "notes": ["The spectrum is that of independent particles, without local fields or spin–orbit coupling. The free electrons' damping isn't calculated, but taken as 0.1 eV. The transitions between bands are smeared by 0.1 eV, and their lifetimes, which would smooth peaks and dips, are left out.", "A reflectance is a flat surface's at normal incidence, and the colour is that of its mirror reflection in daylight. They and ε are means over polarisations. The film is free-standing and has that mean ε, and the sunlight is AM1.5G. The sphere is far smaller than the wavelength, and a value for a range is a mean over photon energy. The dip is the lowest clear local minimum from 390 to 750 nm, and its place is only rough.", "The lowest plasmon is taken as the first energy at which ε₁ rises through zero with an ε₂ under 2, or under 5 if that zero is sharp. The strongest peak of energy loss can lie far higher. Over 8 eV ε₁ often grazes zero, so the plasmon can be many eV wide, and another zero could have counted. Its energy hasn't been tested against measurement."], "structure": {"cell": {"a": 7.339, "c": 18.493}, "sites": [["Sc", "6c", 0, 0, 0.2604], ["Sc", "18h", 0.1485, 0.8515, 0.0682], ["N", "3a", 0, 0, 0], ["Se", "9d", 0.5, 0, 0.5], ["S", "9e", 0.5, 0, 0]], "relaxed_in": "r²SCAN", "starting_structure": "a calculated one from the Alexandria database"}, "values": {"unscreened_plasma_energy_of_free_electrons_eV": 2.3, "least_unscreened_plasma_energy_over_polarisations_eV": 1.56, "polarisation_of_plasmon_and_onset": "across c", "lowest_plasmon_eV": 18.32, "interband_onset_eV": null, "reflectance_percent": {"450 nm": 27, "550 nm": 47, "633 nm": 52, "650 nm": 53}, "permittivity_at_633_nm": {"ε1": -3.3, "ε2": 10}, "dip_in_reflectance": {"wavelength_nm": 430, "reflectance_percent": 24}, "interband_ε2": {"0.5 eV": 58, "0.75 eV": 46, "1 eV": 31, "1.25 eV": 22, "1.5 eV": 15, "2 eV": 9.7, "3 eV": 5.4, "5 eV": 5.8}, "plasmonic_quality_−ε1/ε2_at_633_nm": 0.33, "colour_CIELAB": {"L*": 74, "a*": -3, "b*": 22, "C*": 22}, "sunlight_absorbed_by_an_opaque_piece_percent": 48, "daylight_through_a_10_nm_film_percent": 48, "width_of_hyperbolic_range_eV": 0.0, "absorption_of_a_small_sphere_in_water_um2_per_um3": {"400 to 700 nm": 32, "700 to 1350 nm": 7.2}, "mean_interband_ε2_from_800_to_2500_nm": 33}, "ground_state": {"method": "r²SCAN", "program": "dft", "energy_above_hull_meV_per_atom": 95, "magnetic_order": "none"}, "notes_on_the_results": {"notes": ["The free electrons' plasma energy is 2.30 eV (2.6 across c and 1.6 along c). The plasmon is given for light polarised across c, where the crystal conducts best. That polarisation's ε₁ first rises through zero at 0.30 eV, but with an ε₂ of 62 that is too damped to count as a plasmon. The lowest zero that is sharp, or has little loss, is the plasmon at 18.32 eV.", "Up to 8 eV, the mean ε₂ of the transitions between bands has a local peak of 58 at 0.6 eV. For light polarised across c, the ε₂ of the transitions between bands is already over 1 at 0.3 eV, the lowest energy that is looked at, so no onset is given. A clear window, in which it stays under 1 just above the plasmon, is looked for only where the plasmon lies under 5 eV.", "Between 0.5 and 5 eV, a small sphere of it in water absorbs with its most prominent peak at 2.48 eV, where its cross-section for each volume is 42 μm² per μm³ and ε is −1.5 + 4.8i for the polarisation that absorbs most. The sphere's plasmon needs ε₁ near −3.5 and a small ε₂.", "From 0.63 eV to 1.72 eV, ε₁ is negative for one polarisation and positive for another, and that is the widest of several such stretches. But to count as hyperbolic it has to be larger in size than ε₂ in both, and no such range is 0.05 eV wide. Within that stretch it comes nearest at 1.08 eV, where ε is −16 + 31i across c and 9.3 + 21i along c."]}, "run_times": {"this_property": ["r²SCAN single point with independent-particle optics (15 atoms, 6×6×6 k-mesh, 204 bands, k·p interpolation between the k-points): 2.7 min on 4 vCPUs (Intel Xeon)."]}}